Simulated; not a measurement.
{"formula": "Ca2Pd3PtGe4", "space_group": "P-4m2", "property": "Bader charges", "method": {"name": "r²SCAN, with Bader's analysis of the density", "program": "our DFT code", "known_error": "In our tests on over 100 crystals, our DFT code's and VASP's mean charges of an element differed by 0.01 e in the median, and by about 0.3 e at most, in perchlorates, where our DFT code's match a calculation with all the electrons."}, "notes": ["Sites are numbered by element in the order of the structure's list, and are given only where an element's atoms differ by 0.05 e or more.", "A Bader charge is not an oxidation state: in a salt it's usually smaller, and in an alloy it also counts how the atoms share the space.", "Our own script averages the atoms' charges, and gives any maximum of the density on a bond between two like atoms of a non-metal or metalloid to those atoms.", "Electrons between the atoms, as in an electride, count as an atom's unless the density has a maximum there.", "The values leave out spin–orbit coupling."], "structure": {"cell": {"a": 4.264, "c": 10.327}, "sites": [["Ca", "2g", 0, 0.5, 0.2516], ["Pd", "1a", 0, 0, 0], ["Pd", "2g", 0, 0.5, 0.6328], ["Pt", "1b", 0.5, 0.5, 0], ["Ge", "1c", 0.5, 0.5, 0.5], ["Ge", "1d", 0, 0, 0.5], ["Ge", "2g", 0, 0.5, 0.8717]], "relaxed_in": "r²SCAN", "starting_structure": "a calculated one from the Alexandria database"}, "values": {"mean_charges_e": {"Ca": 1.45, "Pd": -0.74, "Pt": -0.98, "Ge": 0.08}, "charges_of_unlike_sites_e": {"Pd1": -0.49, "Pd2": -0.87, "Ge1": 0.03, "Ge2": 0.04, "Ge3": 0.12}, "mean_basin_volumes_Å3": {"Ca": 13.8, "Pd": 21.3, "Pt": 23.5, "Ge": 18.1}}, "ground_state": {"method": "r²SCAN", "program": "our DFT code", "energy_above_hull_meV_per_atom": 35, "magnetic_order": "none"}, "run_times": {"this_property": ["Our DFT code, r²SCAN single point with Bader charges (10 atoms, 486 k-points): 42 s on 4 vCPUs (AMD EPYC)."]}}